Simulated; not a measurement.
{"formula": "YBS3", "space_group": "P2_1/c", "property": "relaxed structure and formation energy", "method": {"name": "r²SCAN", "program": "dft", "known_error": "On compounds other than oxides and halides in our tests, it missed measured formation enthalpies by 0.06 eV per atom and volumes by 1.6% on average. Its competing phases and elements may have used one too. Put on one zero, their energies agreed within 0.13 meV per atom in nine of ten, but about one magnetic run in fifty ended in another state."}, "notes": ["A learned potential took the relaxation's first steps, and DFT finished it. No distortion of lower symmetry was looked for, except any that an order of spins or orbitals brings, so the crystal may be unstable against one.", "The hull is built from a list of measured and predicted phases of these elements, in the same method. Most of those were relaxed by a learned potential and then loosely by DFT, which in a few left the potential's cell as it was.", "In our tests the cohesive energies of 22 transition metals missed by 0.4 eV per atom on average, and a compound carries its elements' errors in proportion.", "A label such as S1 counts that element's sites, in the structure's order.", "The gap in r²SCAN is typically 20 to 30% too narrow, by our tests."], "values": {"formation_energy_eV_per_atom": -1.426, "energy_above_hull_meV_per_atom": 28, "cohesive_energy_eV_per_atom": 5.26, "band_gap_eV": 2.27, "gap_is_direct": false, "least_direct_gap_eV": 2.37, "density_g_per_cm3": 3.36, "volume_Å3_per_atom": 19.36, "magnetic_order": "none", "dimensions_of_bonding": 3, "is_polar": false, "nearest_neighbours_Å": {"B–S": 1.8, "Y–S": 2.77}, "neighbours": {"Y": "8 S at 2.77 to 3.04 Å [1 more S at 3.78 Å]", "B": "3 S (1 at 1.80, 1 at 1.82 and 1 at 1.83 Å)", "S1": "1 B at 1.83 Å and 3 Y (1 at 2.82, 1 at 2.86 and 1 at 2.94 Å)", "S2": "1 B at 1.82 Å and 3 Y (1 at 2.85, 1 at 2.95 and 1 at 3.04 Å)", "S3": "1 B at 1.80 Å and 2 Y at 2.77 and 2.84 Å"}, "shortest_distances_of_other_pairs_Å": {"Y–B": 3.15}, "lowest_mixture_of_other_formulas": [{"formula": "B2S3", "space_group": "Cm", "share_of_atoms": 0.5, "formation_energy_eV_per_atom": -0.5, "structure_is_from": "our own calculations"}, {"formula": "Y2S3", "space_group": "Ia-3", "share_of_atoms": 0.5, "formation_energy_eV_per_atom": -2.408, "structure_is_by_analogy": true}], "energy_above_that_mixture_meV_per_atom": 28}, "structure": {"cell": {"a": 6.262, "b": 7.133, "c": 10.463, "beta": 124.07}, "sites": [["Y", "4e", 0.2028, 0.1282, 0.2474], ["B", "4e", 0.1972, 0.6521, 0.0936], ["S", "4e", 0.0617, 0.1973, 0.9321], ["S", "4e", 0.2756, 0.6855, 0.9523], ["S", "4e", 0.3843, 0.0041, 0.7551]], "relaxed_in": "r²SCAN", "before_relaxation": {"source": "a calculated one from the Alexandria database", "space_group": "P2_1/c", "cell": {"a": 6.29, "b": 7.155, "c": 10.486, "beta": 124.12}, "sites": [["Y", "4e", 0.2037, 0.1286, 0.2476], ["B", "4e", 0.1978, 0.6522, 0.0938], ["S", "4e", 0.0607, 0.1973, 0.932], ["S", "4e", 0.2756, 0.6858, 0.9522], ["S", "4e", 0.3846, 0.0039, 0.7555]]}}, "notes_on_the_results": {"notes": ["Through its 8 S, Y shares edges with 4 Y and 2 B, and corners with 6 Y and 4 B. Through its 3 S, B shares edges with 2 Y, and corners with 4 Y.", "The formation energy is relative to hcp Y (ferromagnetic in r²SCAN, unlike the real metal; the moments lower that metal by about 40 meV per Y atom), α-rhombohedral B and orthorhombic S₈.", "The Y₂S₃ in the mixture lies 9 meV per atom below a measured form, which is in space group P2_1/m (COD 4030479).", "Another structure of this formula, one built by analogy in space group Pna2_1, is level with the crystal, and has nearly the same volume.", "No moments survive from a start with parallel spins.", "The band gap is indirect, from a point near k = (0.34, 0, 0.03) to a point near k = (0.5, 0.43, 0). The least direct gap lies at a point near k = (0.45, 0, −0.04). Here k is in the reciprocal axes of the conventional cell."]}, "run_times": {"relaxation_and_ground_state": ["The learned potential PET-MAD, first guess at the structure, which DFT may not use (20 atoms): 15 s on 4 vCPUs (AMD EPYC).", "r²SCAN single point (20 atoms, 24 k-points, spin-polarised): 16 s on 4 vCPUs (AMD EPYC).", "r²SCAN single point (20 atoms, 120 k-points): 9 s on 16 vCPUs (AMD EPYC).", "r²SCAN relaxation (20 atoms, 24 k-points, 6 steps): 8 s on 16 vCPUs (AMD EPYC).", "r²SCAN single point with band energies, 3 runs (20 atoms, 24 k-points): from 7 s (bands at 47 k-points) to 11 s (bands at 80 k-points) on 16 vCPUs (AMD EPYC), summing to 27 s.", "Together these used 14 vCPU-minutes."]}}